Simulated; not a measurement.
{"formula": "Ti2Cu3", "space_group": "P4/nmm", "property": "surface energy and work function", "of": {"face": "(1 0 0)", "termination": "Ti2Cu3, with Ti2Cu3 at 1.56 Å beneath it as cut"}, "method": {"name": "r²SCAN on a slab", "program": "dft", "known_error": "In our r²SCAN tests on four faces of Fe and Ni, work functions were 0.25 to 1.0 eV too low, and Fe's mean surface energy matched measurement; other magnets' are untested."}, "notes": ["The slab was started in the crystal's magnetic order, and no other was tried at the face.", "The surface stress is rough: in our test on one face of a metal, it went from 0.8 to 1.9 N/m with the mesh and the thickness.", "The moments are sizes, for each element's outermost atoms, however deep those lie. Each is within a sphere whose radius is about 0.4 of its atom's shortest bond, so a change in that bond at the face changes the value by that alone.", "The slab is bare and stoichiometric. A learned potential (PET-OMat) chose its cut and starting positions, from which r²SCAN relaxed it. A reconstruction may have been missed, and no other thickness was tried.", "The remaining notes are on the crystal's structure and ground state.", "r²SCAN can give a metal moments that are too large, or that the real one lacks, and can choose the wrong order."], "caution": "The crystal's structure or ground state is in some doubt; see the notes after the results.", "values": {"surface_energy_J_per_m2": 2.25, "work_function_eV": 3.87, "tensile_surface_stress_averaged_over_directions_N_per_m": 1.8, "outer_atoms_move_out_from_slab_middle_A": {"Ti": -0.06, "Cu": -0.08}, "moment_within_spheres_of_topmost_atoms_μB": {"Ti": {"least": 0.15, "greatest": 1.13}}, "their_moment_within_spheres_in_the_crystal_μB": {"Ti": {"least": 0.03, "greatest": 0.41}}}, "structure": {"origin_choice": 2, "cell": {"a": 3.119, "c": 13.92}, "sites": [["Ti", "2c", 0.25, 0.25, 0.0609], ["Ti", "2c", 0.25, 0.25, 0.6459], ["Cu", "2c", 0.25, 0.25, 0.2549], ["Cu", "2c", 0.25, 0.25, 0.4556], ["Cu", "2c", 0.25, 0.25, 0.8357]], "relaxed_in": "r²SCAN", "starting_structure": "a measured one from the Crystallography Open Database", "slab": {"atoms": 80, "thickness_A": 12.5, "surface_cell": {"a": 3.12, "b": 27.84, "gamma": 90.0}}}, "ground_state": {"method": "r²SCAN", "program": "dft", "energy_above_hull_meV_per_atom": 2, "magnetic_order": "antiferromagnetic"}, "notes_on_the_results": {"notes": ["The cut breaks 27.6 Ti–Cu (2.60 to 2.63 Å), 13.8 Cu–Cu (2.53 to 2.54 Å) and 13.8 Ti–Ti (2.78 to 3.12 Å) bonds per nm², for the two new faces together.", "The remaining notes are on the crystal's structure and ground state.", "Learned potentials relaxed some other structures of this formula and put them higher, and DFT didn't calculate them, so one may still be lower."]}, "run_times": {"this_property": ["The learned potential PET-OMat, first guess at the structure, which DFT may not use (20 atoms): 9 s on 4 vCPUs (AMD EPYC).", "The learned potential PET-OMat, screening and relaxations of candidate slabs, 3 runs (at most 96 atoms): from 31 s (1 face) to 90 s (7 faces) on 16 vCPUs, summing to 2.8 min.", "r²SCAN relaxation in a fixed cell (20 atoms, 144 k-points, spin-polarised, cell with vacuum, 3 steps): 3.0 min on 16 vCPUs (AMD EPYC).", "r²SCAN relaxation in a fixed cell, 3 runs (80 atoms, 24 k-points, spin-polarised, cell with vacuum): from 21 min (4 steps) to 49 min (5 steps) on 32 vCPUs (AMD EPYC), summing to 1.7 h.", "r²SCAN single point, 4 runs (20 atoms, spin-polarised): from 66 s (972 k-points) to 5.6 min (324 k-points, cell with vacuum) on 16 vCPUs, summing to 13 min.", "r²SCAN single point, 3 runs (80 atoms, 36 k-points, spin-polarised, cell with vacuum): 38 to 77 min each on 32 vCPUs, summing to 2.8 h.", "Together these used 151 vCPU-hours.", "These runs were for 4 cuts of its faces together."]}}